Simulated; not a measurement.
{"formula": "Sr3Ir2In3", "space_group": "C2/m", "property": "relaxed structure and formation energy", "method": {"name": "r²SCAN", "program": "dft", "known_error": "On alloys and other crystals with few anions or none in our tests, it missed measured formation enthalpies by 0.05 eV per atom and volumes by 1.5% on average. Its competing phases and elements may have used any of our builds. Put on one zero, their energies agreed within 0.13 meV per atom in nine of ten, but about one magnetic run in fifty ended in another state."}, "notes": ["A learned potential took the relaxation's first steps, and DFT finished it. No distortion of lower symmetry was looked for, except any that an order of spins or orbitals brings, so the crystal may be unstable against one.", "The values with spin–orbit coupling rest on a further run, with no atom moved. All the others leave it out.", "The hull is built from a list of measured and predicted phases of these elements, in the same method. Most of those were relaxed by a learned potential and then loosely by DFT, which in a few left the potential's cell as it was.", "In our tests the cohesive energies of 22 transition metals missed by 0.4 eV per atom on average, and a compound carries its elements' errors in proportion.", "The states at the Fermi level are averaged over about 0.1 eV.", "A label such as Sr1 counts that element's sites, in the structure's order.", "The formation energy is relative to fcc Sr (ferromagnetic in r²SCAN, unlike the real metal; the moments lower that metal by about 8 meV per Sr atom), fcc Ir and tetragonal In.", "Our list of phases has no other structure of this formula, so none was compared."], "structure": {"cell": {"a": 18.316, "b": 4.462, "c": 5.613, "beta": 98.62}, "sites": [["Sr", "2a", 0, 0, 0], ["Sr", "4i", 0.1609, 0, 0.5564], ["Ir", "4i", 0.2235, 0, 0.0596], ["In", "2d", 0, 0.5, 0.5], ["In", "4i", 0.3636, 0, 0.9433]], "relaxed_in": "r²SCAN", "before_relaxation": {"source": "a calculated one from the Alexandria database", "space_group": "C2/m", "cell": {"a": 18.251, "b": 4.505, "c": 5.648, "beta": 98.7}, "sites": [["Sr", "2a", 0, 0, 0], ["Sr", "4i", 0.1617, 0, 0.5608], ["Ir", "4i", 0.2229, 0, 0.0661], ["In", "2d", 0, 0.5, 0.5], ["In", "4i", 0.3636, 0, 0.9362]]}}, "values": {"formation_energy_eV_per_atom": -0.463, "energy_above_hull_meV_per_atom": 53, "cohesive_energy_eV_per_atom": 3.82, "band_gap_eV": 0.0, "states_at_fermi_level_per_eV_per_atom": 0.42, "unenhanced_sommerfeld_coefficient_mJ_per_K2_per_mol_of_atoms": 0.99, "density_g_per_cm3": 7.26, "volume_Å3_per_atom": 28.35, "magnetic_order": "none", "formation_energy_with_spin_orbit_eV_per_atom": -0.459, "band_gap_with_spin_orbit_eV": 0.0, "states_at_fermi_level_with_spin_orbit_per_eV_per_atom": 0.43, "dimensions_of_bonding": 3, "is_polar": false, "nearest_neighbours_Å": {"Ir–Ir": 2.56, "Ir–In": 2.74, "Sr–Ir": 2.88, "Sr–In": 3.33}, "neighbours": {"Sr1": "8 In (4 at 3.33 and 4 at 3.59 Å) and 2 Sr at 3.96 Å", "Sr2": "4 Ir (1 at 2.88, 1 at 3.17 and 2 at 3.57 Å, the nearest two 136° apart), 6 In (2 at 3.56 and 4 at 3.67 Å) and 1 Sr at 3.96 Å", "Ir": "2 Ir at 2.56 Å, 3 In at 2.74 Å and 4 Sr (1 at 2.88, 1 at 3.17 and 2 at 3.57 Å)", "In1": "8 Sr (4 at 3.59 and 4 at 3.67 Å) and 4 In (2 at 3.70 and 2 at 3.78 Å) [distorted cuboctahedron]", "In2": "3 Ir at 2.74 Å, 6 Sr (2 at 3.33, 2 at 3.56 and 2 at 3.67 Å) and 2 In at 3.70 and 3.78 Å"}, "lowest_mixture_of_other_formulas": [{"formula": "SrIn2", "space_group": "P6_3/mmc", "share_of_atoms": 0.375, "formation_energy_eV_per_atom": -0.621, "structure_is_from": "the Materials Project"}, {"formula": "SrIr2", "space_group": "P4_132", "share_of_atoms": 0.375, "formation_energy_eV_per_atom": -0.379, "structure_is_from": "our own calculations"}, {"formula": "SrIn", "space_group": "Fdd2", "share_of_atoms": 0.25, "formation_energy_eV_per_atom": -0.564, "structure_is_from": "the Materials Project"}], "energy_above_that_mixture_meV_per_atom": 53}, "notes_on_the_results": {"notes": ["No lower state came from starting with parallel or opposed spins."]}, "run_times": {"relaxation_and_ground_state": ["The learned potential PET-MAD, first guess at the structure, which DFT may not use (8 atoms): 9 s on 4 vCPUs (AMD EPYC).", "r²SCAN single point, 3 runs (8 atoms): from 8 s (160 k-points, light settings) to 33 s (48 k-points, spin-polarised) on 4 vCPUs, summing to 64 s.", "r²SCAN single point, 8 runs: from 7 s (8 atoms, 160 k-points, spin-polarised, light settings) to 14 s (16 atoms, 80 k-points, spin-polarised, light settings) on 16 vCPUs, summing to 87 s.", "r²SCAN relaxation (8 atoms, 196 k-points, 7 steps): 16 s on 16 vCPUs (AMD EPYC).", "r²SCAN single point with band energies (8 atoms, 216 k-points, bands at 282 k-points): 13 s on 16 vCPUs (AMD EPYC).", "r²SCAN single point with density of states (8 atoms, 100 k-points, 800-point k-mesh for the density of states): 25 s on 16 vCPUs (Intel Xeon).", "r²SCAN+SOC single point with density of states (8 atoms, 100 k-points, 800-point k-mesh for the density of states): 36 s on 16 vCPUs (AMD EPYC).", "Together these used 52 vCPU-minutes."]}}